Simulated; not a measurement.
{"formula": "Ti2WIn", "space_group": "P4/mmm", "property": "plasma frequency and Fermi velocity", "method": {"name": "r²SCAN", "program": "The DFT code and BoltzTraP2 26.3.1", "known_error": "In our tests on 28 metals, its plasma frequencies missed the measured ones by 13% in the median and were mostly too high, most of all in the magnets Fe and FeSn, at 1.7 and 2.6 times the measured."}, "notes": ["BoltzTraP2 interpolated the bands from 256 irreducible k-points. The sums over the Fermi surface are at 300 K, without spin–orbit coupling. The plasma frequency is Drude's, unscreened. All electrons are taken to have one mean free path λ, which isn't calculated. Correlations that make electrons heavier are left out."], "structure": {"cell": {"a": 3.292, "c": 6.422}, "sites": [["Ti", "2g", 0, 0, 0.2212], ["W", "1c", 0.5, 0.5, 0], ["In", "1d", 0.5, 0.5, 0.5]], "relaxed_in": "r²SCAN", "starting_structure": "a calculated one from the Open Quantum Materials Database"}, "values": {"plasma_frequency_eV": 3.78, "rms_fermi_velocity_1e5_m_per_s": 3.95, "resistivity_times_mean_free_path_1e-16_ohm_m2": 15.0, "lowest_plasma_frequency_eV": 3.48, "highest_plasma_frequency_eV": 3.92, "resistivity_times_mean_free_path_along_best_axis_1e-16_ohm_m2": 14.8, "resistivity_times_mean_free_path_along_worst_axis_1e-16_ohm_m2": 15.1}, "ground_state": {"method": "r²SCAN", "program": "dft", "energy_above_hull_meV_per_atom": 0, "magnetic_order": "none"}, "notes_on_the_results": {"notes": ["The plasma frequency is 3.92 eV in the ab plane and 3.48 along c, with a root mean square of 3.78. On their own k-mesh, these sums have 0.61 states per eV and atom at the Fermi level.", "The resistivity times λ is 15.1 × 10⁻¹⁶ Ω m² in the ab plane and 14.8 along c, with a harmonic mean of 15.0."]}, "run_times": {"this_property": ["r²SCAN single point with band energies, 3 runs (4 atoms, 600 k-points): from 9 s (bands at 108 k-points) to 20 s (bands at 320 k-points) on 4 vCPUs (AMD EPYC), summing to 41 s.", "BoltzTraP2, band interpolation and Boltzmann transport, 2 runs (4 atoms, 5 bands): 4 s (108 irreducible k-points) and 5 s (256 irreducible k-points) on 4 vCPUs (Intel Xeon).", "Together these used 3.3 vCPU-minutes."]}}